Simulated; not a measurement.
{"formula": "PaTaMn2H6", "space_group": "R-3m", "property": "band gap", "method": {"name": "HSE06, without phonons or spin–orbit coupling", "program": "dft", "known_error": "In our tests HSE06 and r²SCAN disagreed on which magnets are half-metals, as on Co₂MnSi and Co₂FeSi, and we have no test of one spin's gap against measurement."}, "notes": ["The run keeps the crystal's symmetry, so it could miss a gap that needs orbitals or charges to order.", "HSE06 exaggerates a metal's splitting of the spins, and can make a half-metal of one that really has no such gap, or no moments.", "An atomic sphere holds only a third to three quarters of a 4d or 5d ion's spin.", "The remaining notes are on the crystal's structure and ground state.", "Few compounds of Pa have been made, so a missing competing phase is likelier than usual.", "A partly filled 5f shell has several states in r²SCAN, and a calculation can end in one that is up to 0.1 eV per atom above the lowest, with another gap and another ranking of the magnetic orders. In our tests, r²SCAN's volumes for metals with moments on uranium, plutonium or americium ran from 6% too small to 15% too large.", "The ground state's moments on protactinium are the spins alone, without the orbital moments that spin–orbit coupling brings. The real moments on protactinium, and their order, may be quite different, and in many such metals they vanish.", "DFT can miss strong correlation in the 5f bands of protactinium, so the real states at the Fermi level may be quite different."], "caution": "The crystal's structure or ground state is in some doubt; see the notes after the results.", "values": {"band_gap_eV": 0.0, "gap_of_one_spin_eV": 1.53, "sizes_of_the_largest_moments_within_atomic_spheres_μB": {"Pa": 0.85, "Mn": 0.64, "Ta": 0.11}}, "structure": {"cell": {"a": 4.309, "c": 15.683}, "sites": [["Pa", "3a", 0, 0, 0], ["Ta", "3b", 0, 0, 0.5], ["Mn", "6c", 0, 0, 0.2122], ["H", "18h", 0.1551, 0.8449, 0.3955]], "relaxed_in": "r²SCAN", "starting_structure": "a calculated one from the Alexandria database"}, "ground_state": {"method": "r²SCAN", "program": "dft", "energy_above_hull_meV_per_atom": 18, "band_gap_eV": 0.0, "band_gap_with_spin_orbit_eV": 0.0, "magnetic_order": "ferrimagnetic"}, "notes_on_the_results": {"notes": ["The valence and conduction bands overlap, by at least 0.16 eV.", "It is a half-metal in HSE06: the spin of the negative moments has a gap of 1.53 eV, with the Fermi level about 0.5 eV above the gap's lower edge.", "In r²SCAN it is a half-metal too.", "The remaining notes are on the crystal's structure and ground state.", "DFT often gives a metal weak moments that the real one lacks, so this one's may not be real.", "The ground state's bands, in r²SCAN, touch or overlap only slightly, and that functional can close a real gap."]}, "run_times": {"this_property": ["HSE06 single point with band energies, 2 runs (10 atoms, 196 k-points, bands at 8 k-points, spin-polarised): 3.6 to 6.1 min each on 16 vCPUs (Intel Xeon).", "PBEsol+U single point, 4 runs (10 atoms, 36 k-points, spin-polarised): 6 to 27 s each on 4 vCPUs (Intel Xeon), summing to 50 s.", "PBEsol+U search for the lowest filling of the orbitals (10 atoms, 36 k-points, spin-polarised, light settings): 13 s on 4 vCPUs (Intel Xeon).", "Together these used 2.7 vCPU-hours."]}}